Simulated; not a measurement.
{"formula": "Na2NpTaN4", "space_group": "P2/m", "property": "effective masses", "method": {"name": "r²SCAN without spin–orbit coupling or phonons, as the bare bands' conductivity masses, averaged over each edge's carriers at 300 K", "program": "The DFT code and BoltzTraP2 26.3.1"}, "notes": ["A carrier's mass is the harmonic mean over directions.", "The distance to the next band is the least at one k-point, among the states within 0.1 eV of the edge.", "The moments are held in their order, which a real crystal may have lost at 300 K. Another order, even of nearly the same energy, can halve or double a heavy mass.", "Values are capped at 50 mₑ. A heavier mass is only rough, and the interpolation's noise can make it far too light.", "In reality an actinide's 5f bands are much changed by spin–orbit coupling and by correlation, which are left out, so the figures for any edge that is made of them are only a rough guide.", "The remaining notes are on the crystal's structure and ground state.", "A partly filled 5f shell has several states in r²SCAN, and a calculation can end in one that is up to 0.1 eV per atom above the lowest, with another gap and another ranking of the magnetic orders.", "The ground state's moments on neptunium are the spins alone, without the orbital moments that spin–orbit coupling brings. The real moments on neptunium, and their order, may be quite different, or they may vanish.", "r²SCAN puts the filled 5f levels of neptunium too high and the empty ones too low, so the real gap may be much wider than r²SCAN's.", "r²SCAN can choose the wrong magnetic order, or give one to a crystal that really has none."], "caution": "Some of these results are doubtful; see the notes after them.", "structure": {"cell": {"a": 5.693, "b": 3.286, "c": 5.933, "beta": 107.67}, "sites": [["Na", "1a", 0, 0, 0], ["Na", "1e", 0.5, 0.5, 0], ["Np", "1f", 0, 0.5, 0.5], ["Ta", "1g", 0.5, 0, 0.5], ["N", "2m", 0.2519, 0, 0.6937], ["N", "2n", 0.278, 0.5, 0.3123]], "relaxed_in": "r²SCAN", "starting_structure": "a calculated one from the Alexandria database"}, "values": {"electron_mass_mₑ": 1.5, "electron_masses_by_direction_mₑ": {"at 14° from a": 0.94, "along b": 1.5, "at 14° from the normal to the ab plane": 4.3}, "electron_density_of_states_mass_mₑ": 1.8, "effective_density_of_conduction_states_at_300_K_per_cm3": 6e+19, "distance_to_the_next_conduction_band_of_its_spin_eV": 0.24, "hole_mass_mₑ": 3.1, "hole_masses_by_direction_mₑ": {"along b": 1.2, "along c": 6.9, "normal to the bc plane": "over 50"}, "hole_density_of_states_mass_mₑ": 6.9, "effective_density_of_valence_states_at_300_K_per_cm3": 4.6e+20, "distance_to_the_next_valence_band_of_its_spin_eV": 0.48}, "ground_state": {"method": "r²SCAN", "program": "dft", "energy_above_hull_meV_per_atom": null, "magnetic_order": "antiferromagnetic"}, "notes_on_the_results": {"notes": ["Holes: 1.21 mₑ along b, 6.89 along c and 200 normal to the bc plane, with a harmonic mean of 3.08. Their density-of-states mass, with all bands and valleys, is 6.91 mₑ. At the edge's own wavevector, the next band of its spin lies 0.58 eV lower. Among the states within 0.1 eV of the edge, that vertical distance falls to about 0.48 eV.", "The gap of these bands, 0.48 eV, is well under HSE06's, 1.97, so their edges may be other states than the real ones, or have other shapes.", "The magnetic cell is twice as large as the crystal's primitive cell. That folds the bands, so the next band can be the same one, brought from another wavevector.", "The remaining notes are on the crystal's structure and ground state.", "A run with spin–orbit coupling can settle in several states, so it was started both afresh and from the saved density of a run without the coupling. The start from the density gives the values with the coupling, since it ended 61 meV per Np atom below the fresh start, which had no gap, or one under 0.05 eV. These starts can't rule out a still lower state. Each run that read the density was on the DFT code, and its time includes a repeat of the run that saved it."], "on_the_method": {"known_error": "We have no test on magnets or on bands as narrow as its holes', whose masses depend strongly on the functional, and whose real carriers often hop as small polarons."}}, "run_times": {"this_property": ["r²SCAN single point with band energies, 6 runs (16 atoms, 224 k-points, spin-polarised): from 62 s (bands at 1 k-point) to 2.7 min (bands at 320 k-points) on 16 vCPUs (Intel Xeon), summing to 9.8 min.", "BoltzTraP2, band interpolation and Boltzmann transport (16 atoms, 8 bands, 582 irreducible k-points): 7 s on 4 vCPUs (Intel Xeon).", "Together these used 2.6 vCPU-hours."]}}